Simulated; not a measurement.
{"property": "binding of a point defect to a dislocation", "host": "SiC", "host_structure": "zinc-blende", "dislocation": "Lomer edge dislocation", "burgers_vector": "1/2⟨110⟩, 3.08 Å long", "line": "⟨110⟩", "glide_plane": "{001}", "core": "C core", "form": "5/7 ring (rings as seen along the line)", "defect": "P in place of Si", "series": ["Substitutes for Si, and its vacancy, at the Lomer edge dislocation (C core) in 3C-SiC, by defect", "P in place of Si at the dislocations of 3C-SiC, by dislocation"], "definition": "The defect's energy in the perfect crystal less that at its best place found at the core, each over the same cell without it, so that a positive value means attraction. The defect is defined by the atoms added and removed, and may take any shape. The main value has the Fermi level at the middle of each method's own gap, and on each side the charge that HSE06 makes stable there, among those found. The cores' own bands keep their filling.", "cell": "A periodic cell of 560 atoms, 12.3 Å long along the line, has two straight dislocations of opposite sign. Each lies 15 Å from the nearest other, and the cell was strained to cancel its mean stress, except along the line. The two cores are chemically unlike. One dislocation takes the defect.", "method": "Plane-wave PAW DFT in our DFT code, at 0 K, with no vibrations or spin–orbit coupling. Every run has a cutoff of 330 eV (the middle of its fade, and below the program's default for many elements) and Gaussian smearing of 0.01 eV. r²SCAN relaxed the structures, at its own lattice. The values in HSE06 and a dielectric-dependent r²SCAN hybrid (15.3% exact exchange, which is 1/ε∞ in r²SCAN) are single points on those. Each supercell's energy follows our DFT code's search for lower electronic states, magnetic ones included. The reference is a perfect supercell of 576 atoms with the same length along the line. Forces are under 0.02 eV/Å, at the k-point (¼, ¼, ¼). Charged cells have Kumagai and Oba's correction, with r²SCAN's static permittivity (a mean of 9.8), and the two cells are aligned by the potential at the atoms farthest from the cores. A charge counts only where our own test finds its carriers bound to the defect, and not spread through the cell or along a core. A carrier that only a hybrid's own relaxation would trap is missed.", "search": "At the core the learned potential PET-MAD made 55 relaxations, from unlike sites and from random leaps. At each charge of the main search another learned potential relaxed 32 starts. DFT relaxed 12 structures: the lowest of those and some sites picked for their strain or bonding, and at other charges its own lowest and some with a bond opened. The perfect crystal was searched likewise, with 3 in DFT.", "known_errors": "This kind of calculation missed its small check against measurements. In Si, r²SCAN binds neutral O 44% and neutral B 90% more strongly than measured, and neutral Au 53% more weakly, though measurements average over sites. A weaker check of sites, mostly against images of nitride alloys, passed with 9 of 10: in eight cases in GaN, AlN and diamond (four from one experiment) r²SCAN puts the solute on the observed side of the core, as its size alone would, and in GaN it picks the dislocation that gathers more Al, but not the one that gathers more Mg. Binding energies in other hosts, and the charge levels, are unchecked. In 15 repeats, a cell with 1.8 times the atoms changed r²SCAN's binding by 0.025 eV (3%) on average, and by up to 0.08 eV (20%) for a charged dopant in GaAs. In 5, a longer line changed it by 0.016 eV (1%) on average. In 29 random cases, two searches from different seeds, one twice as wide and neither with exchanges of atoms, gave main values within 0.05 eV in 25. For a vacancy and an interstitial in SiC they differed by 0.6 and 0.7 eV (19 and 66%). In 6 cases the energy at some charge differed by over 0.1 eV, so the other charges and the levels are less sure. On 67 bindings in 14 semiconductors, r²SCAN in VASP differed by 0.024 eV (2%) on average, and at most by 0.18 eV (43%), for Cu in InP. That leaves out five in which VASP ended in another spin state, and those in which it gave no value. In 58 tests of r²SCAN, PBEsol and RPBE on small cells, these settings gave forces within 0.5% of those at 600 eV with the default cores.", "doubts": ["Some of these results are doubtful; see the notes after them."], "charge": {"at_the_core": 1, "in_the_perfect_crystal": 1}, "binding_energy_eV": {"r²SCAN": 0.65, "HSE06": 0.69, "dielectric-dependent r²SCAN hybrid": 0.67}, "agreement": "All find attraction. They span 0.04 eV, or 6% of their mean size.", "by_charge": {"+1": {"r²SCAN at the core": "4 C at 1.75–1.76 Å, 0.0 μB", "r²SCAN in the perfect crystal": "4 C at 1.82 Å, 0.0 μB", "binding_eV": {"r²SCAN": 0.65, "HSE06": 0.69}}, "0": {"r²SCAN at the core": "leaves electrons in a band", "r²SCAN in the perfect crystal": "leaves electrons in a band"}, "−1": {"r²SCAN at the core": "leaves electrons in a band", "r²SCAN in the perfect crystal": "leaves electrons in a band"}}, "charge_levels": {"about": "Transitions between the charges that count, in eV above the perfect crystal's valence edge, so with no shallow, hydrogen-like ones. HSE06 has only the charges that r²SCAN makes stable in or near its gap, at the core or in the crystal. The core's are given only within the window in which the clean core stays neutral, as judged by the clean array's bands and by opening a bond to trap two carriers.", "r²SCAN": {"crystal's_gap": 1.72, "in_the_perfect_crystal": "none found", "window": [0.34, 1.66], "at_the_core": "none found", "binding_eV_with_the_Fermi_level_at_the_window's_ends": [0.65, 0.65]}, "HSE06": {"crystal's_gap": 2.23, "in_the_perfect_crystal": "none found", "window": [0.34, 2.18], "at_the_core": "none found", "binding_eV_with_the_Fermi_level_at_the_window's_ends": [0.69, 0.69]}}, "by_place": {"about": "r²SCAN's binding at each unlike place that it relaxed, with the charge +1 there and in the perfect crystal. ", "columns": ["x from the core's middle (Å)", "y", "the clean site's volume (% over the crystal's)", "nearest atoms", "binding (eV)"], "rows": [[0.0, 3.7, -10.2, "4 C at 1.75–1.76 Å", 0.65], [1.3, 1.5, -6.4, "4 C at 1.71–1.85 Å", 0.52], [7.6, 5.5, 0.0, "4 C at 1.79–1.84 Å", 0.02, "between the dislocations"], [-7.1, 1.0, 1.7, "4 C at 1.76–1.93 Å", -0.01], [0.0, -3.2, 19.8, "4 C at 1.86–2.02 Å", -0.9]]}, "structures_in_r²SCAN": {"about": "Of the main states. Atoms are given in Å from the guest, with z along the line, and at the core y normal to {001}. The crystal's nearest neighbours are 1.89 Å apart. A Löwdin charge depends on its basis, and suits only a comparison of the two places.", "clean_core": {"period_ang": 3.08, "in_6.16_ang_of_line": {"rings_of_3_4_5_or_7_atoms": {"5": 4, "7": 4}, "atoms_without_their_four_usual_neighbours": {"C bonded to 1 C and 3 Si": 4}}, "shortest_and_longest_bonds_ang": {"Si–C": [1.79, 2.07], "C–C": [1.64, 1.64]}, "least_and_greatest_bond_angle_deg": [92, 129]}, "at_the_core": {"ang_from_the_core's_middle": 3.7, "side": "the extra half-plane's (compressed)", "clean_site's_Voronoi_volume_percent_over_the_crystal's": -10.2, "clean_site's_neighbours": {"C": 4}, "electron's_potential_energy_at_the_clean_site_over_the_far_atoms'_eV": 0.59, "nearest_atoms": "4 C at 1.75–1.76 Å", "ang_off_its_site": 0.01, "host_atoms_that_moved_over_0.3_bonds": 0, "Lowdin_charge_e": 1.4, "moment_added_to_the_cell_muB": 0.0, "charge_correction_eV": 0.1, "atoms": ["P 0.00 0.00 0.00", "C 0.00 -0.94 -1.48", "C 0.00 -0.94 1.48", "C 1.47 0.95 0.00", "C -1.47 0.95 0.00", "Si 2.94 -0.20 0.00", "Si -2.94 -0.20 0.00", "Si -1.53 2.00 -1.55", "Si -1.53 2.00 1.55", "Si 1.53 2.00 -1.55", "Si 1.53 2.00 1.55", "Si -1.30 -2.20 -1.53", "Si -1.30 -2.20 1.53", "Si 1.30 -2.20 -1.53", "Si 1.30 -2.20 1.53", "Si 0.00 0.02 -3.08", "Si 0.00 0.02 3.08", "C -0.82 -3.22 0.00", "C 0.82 -3.22 0.00", "C 0.00 3.01 1.54", "C 0.00 3.01 -1.54"]}, "in_the_perfect_crystal": {"nearest_atoms": "4 C at 1.82 Å", "ang_off_its_site": 0.0, "host_atoms_that_moved_over_0.3_bonds": 0, "Lowdin_charge_e": 1.29, "moment_added_to_the_cell_muB": 0.0, "charge_correction_eV": 0.09, "atoms": ["P 0.00 0.00 0.00", "C -1.72 -0.61 0.00", "C 0.00 1.82 0.00", "C 0.86 -0.61 -1.49", "C 0.86 -0.61 1.49", "Si -2.67 0.01 1.56", "Si -2.67 0.01 -1.56", "Si -0.90 2.51 -1.56", "Si -0.90 2.51 1.56", "Si 2.68 0.01 -1.53", "Si 0.88 -2.53 -1.53", "Si 0.88 -2.53 1.53", "Si -1.77 -2.53 0.00", "Si 2.68 0.01 1.53", "Si 1.80 2.51 0.00", "Si -0.02 0.01 -3.09", "Si -0.02 0.01 3.09"]}}, "notes_on_the_results": {"doubts": ["So whatever happens over about 5 Å from a core may owe more to the cell than to a lone dislocation."]}, "run_times": ["r²SCAN relaxation of the host alone in the dipole's cell, with a search for lower electronic states, in our DFT code (560 atoms): 261 s on 16 vCPUs (AMD EPYC).", "a search of a defect's sites and shapes, with the learned potential PET-MAD, 2 runs (560 to 576 atoms): 201 to 313 s each on 16 vCPUs (AMD EPYC, Intel Xeon).", "r²SCAN relaxation of the defect in the dipole's cell, with a search for lower electronic states, in our DFT code, 12 runs (560 atoms): 17 to 35 s each on one H100.", "relaxations with a learned potential, and not DFT, 6 runs (560 to 576 atoms): 5 to 7 s each on one shared H100.", "HSE06 single point of the defect in the dipole's cell, with a search for lower electronic states, in our DFT code (560 atoms): 29 s on one H100.", "HSE06 single point of the host alone in the dipole's cell, with a search for lower electronic states, in our DFT code (560 atoms): 32 s on one H100.", "r²SCAN relaxation of carriers that the clean core traps, in the dipole's cell, with a search for lower electronic states, in our DFT code, 2 runs (560 atoms): 290 to 336 s each on 16 vCPUs (AMD EPYC).", "dielectric-dependent r²SCAN hybrid single point of the defect in the dipole's cell, with a search for lower electronic states, in our DFT code (560 atoms): 39 s on one H100.", "dielectric-dependent r²SCAN hybrid single point of the host alone in the dipole's cell, with a search for lower electronic states, in our DFT code (560 atoms): 39 s on one H200.", "r²SCAN relaxation of the host alone in the perfect supercell, with a search for lower electronic states, in our DFT code (576 atoms): 245 s on 16 vCPUs (AMD EPYC).", "r²SCAN relaxation of the defect in the perfect supercell, with a search for lower electronic states, in our DFT code, 3 runs (576 atoms): 17 to 35 s each on one H100.", "HSE06 single point of the defect in the perfect supercell, with a search for lower electronic states, in our DFT code (576 atoms): 29 s on one H100.", "HSE06 single point of the host alone in the perfect supercell, with a search for lower electronic states, in our DFT code (576 atoms): 29 s on one H200.", "dielectric-dependent r²SCAN hybrid single point of the defect in the perfect supercell, with a search for lower electronic states, in our DFT code (576 atoms): 39 s on one H100.", "dielectric-dependent r²SCAN hybrid single point of the host alone in the perfect supercell, with a search for lower electronic states, in our DFT code (576 atoms): 36 s on one H200."]}